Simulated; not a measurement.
{"step": "Rh(hfac)(CO)2* → Rh(CF3C(O)CC(CF3)O)(CO)2* + H*", "covered_by": "NH*, 9 in the cell, or 5.7 a nm²", "abbreviations": {"hfac": "hexafluoroacetylacetonate, C5HO2F6"}, "face": "Rh(111)", "about": "Part of a network of reactions for the thermal atomic layer deposition of Rh on itself. The slab was cut from the crystal at rev-vdW-DF2's lattice (a = 3.811 Å), and is 6.6 Å thick, with its lowest 50% of atoms held. In rev-vdW-DF2's tests of this slab with Cl, CO and an adatom, a finer k-mesh than the energies' moved an energy of adsorption by up to 0.01 eV (0.6%), a wider cell (where the site was the same) by 0.04 eV (2.1%), and more held layers by 0.06 eV (3.0%), where the percentages are of those energies' mean size. The clean slab has no moment in rev-vdW-DF2, but r²SCAN+rVV10 has a magnetic state that is 3 meV an atom lower, which isn't used.", "method": "Plane-wave PAW DFT in our DFT code. rev-vdW-DF2 made the structures and vibrations, from starts that learned potentials proposed, and r²SCAN+rVV10, optB88-vdW and RPBE are single points on those structures. optB88-vdW is close kin to rev-vdW-DF2, so their agreement shows little. RPBE has no dispersion, so it binds large fragments too weakly, to the slab and to each other. A star marks what is adsorbed. Energies are electronic, with no zero-point energy unless they say so. PET-MAD ran with D3 dispersion. The slab is Rh100, with its lowest 50 atoms held, in a cell of 1.57 nm² by 25 Å, with a dipole correction. Its k-mesh is 2×2 shifted for structures and 3×3 for energies, which are extrapolated from a Gaussian smearing of 0.2 eV. Each energy had a search for lower electronic states. rev-vdW-DF2's also tested for a magnet, and the other methods have spin only where it found one. In a bond or a structure the slab's atoms are marked (s) and the layer's (l), and z is from the slab's highest atom under the layer alone. Atoms count as bonded within 1.22 times the sum of their covalent radii plus 0.1 Å, and hollows of different stacking aren't told apart. Wavenumbers are with the slab held still, so by the reduced mass the stretch of a bond to one of its atoms is too low, by up to about half where that atom is much the lighter. The layer is held still too, so the stretch of a heavy atom's bond to one of its light atoms can be several times too low. The layer's copies are spectators, and whatever the equation names is added to them. Every structure has that same count, which stay whole on the slab but are arranged anew, and its energy is taken against the layer alone, as its own search arranged it, which needn't be the lowest way. What is added can squeeze the spectators into the rest of a small cell, which can cost more than on a wide face at this coverage. Only a metal atom that is added, bare or in a complex, may bond to spectators, and not if one of its ligands is their like. Any other bond to one counts as another species, and so as another step. Whether such a layer would form, or last at a process's temperature, isn't tested here. Each reactant and product is at its lowest found, in a cell of its own with the whole layer. But Rh(hfac)(CO)2* was sought by landing the free molecule, so a lower form may lie behind a barrier. A path may pass through such a form, and the values still count from the given one.", "the_layer_alone_in_rev-vdW-DF2": {"copies_by_their_bonds": {"N to 3 Rh": 9}}, "search": "The learned potential PET-MAD began 18 scans and 40 guesses with the bonds half made, tried tops in 64 further arrangements of the spectators, and refined the lowest. DFT tried 3 of its lowest paths, and a lower one may exist. Moves between sites, of the spectators too, are taken to be faster than the step.", "known_errors": ["Against 15 barriers of small molecules on Ru, Rh, Ir and NiAl, derived from measurements (three are those of functionals that match molecular beams, one of them RPBE), the mean absolute error was 0.41 eV (46% of the mean size) in rev-vdW-DF2, 0.50 (55%) in r²SCAN+rVV10, 0.35 (39%) in optB88-vdW and 0.16 (18%) in RPBE. On average rev-vdW-DF2 put the 7 from the gas 0.56 eV (77%) too low, the 5 splittings on the surface 0.29 eV (31%) too low and the 3 recombinations 0.28 eV (22%) too high. In rev-vdW-DF2, 29 differences between them of over 0.2 eV (0.87 on average) were 58% off, and 86% had the right sign. So rev-vdW-DF2 missed our pass mark (0.2 eV and 25%, with differences under 50% off and 85% right in sign). RPBE met it. Trends between faces are barely tested. No measured case had a halogen, a precursor or a large ligand, or was on Mo or a silicide.", "In all 26 whole reactions that were checked against tabulated enthalpies (of metal halides, carbonyls and RuO₄), all four methods put the way from the gaseous precursor to the film too far uphill, by a mean 1.6 to 1.9 eV a molecule (47% to 57% of the mean size). Their spread doesn't show this error, and how it's shared among the steps is unknown.", "That check is of clean faces. Among spectators only two values were checked, water's binding among O on Ru and CO's barrier to burning among O on Rh (with 0.44 of a layer, against the measured 0.5), and the mean absolute error was 0.18 eV (20% of the mean size) in rev-vdW-DF2, 0.33 (37%) in r²SCAN+rVV10, 0.18 (21%) in optB88-vdW and 0.27 (30%) in RPBE. These are too few for a pass.", "A lower arrangement may exist. A fragment that is no step's reactant has seldom had such a start.", "Of 161 random states and tops on covered faces, a search twice as long from another seed found one lower by over 0.1 eV for 29 (18%), by 1.12 eV at most, and only a higher one for 25. It found one for 1 of the 2 that had none.", "In 14 random cases with no spin in the narrower cells, VASP's r²SCAN+rVV10 gave the saddles' heights over their two ends within 0.008 eV of this program's on average (1.0% of their mean size), and 0.04 eV at worst."], "outcome": "The top is a saddle that was converged on DFT's forces, with a negative curvature along its mode. DFT relaxations from its two sides gave the structures before and after it. Those could stop at 0.05 eV/Å, so either may be a shelf and no true minimum.", "top_above_the_reactants_eV": {"covered": {"rev-vdW-DF2": 2.02, "r²SCAN+rVV10": 1.86, "optB88-vdW": 2.3, "RPBE": 3.19, "range": "1.33 eV, 57% of their mean size (0.44 eV without RPBE)"}, "clean": {"rev-vdW-DF2": 1.36, "r²SCAN+rVV10": 1.48, "optB88-vdW": 1.49, "RPBE": 1.28}}, "top_above_the_free_molecule_eV": {"covered": {"rev-vdW-DF2": -0.73, "r²SCAN+rVV10": -1.49, "optB88-vdW": -0.63, "RPBE": 2.74, "range": "4.23 eV, 303% of their mean size (0.86 eV without RPBE)", "signs": "differ, but only by RPBE's"}, "clean": {"rev-vdW-DF2": -2.02, "r²SCAN+rVV10": -2.78, "optB88-vdW": -1.92, "RPBE": 0.88}}, "rise_of_the_top_from_the_clean_face_eV": {"rev-vdW-DF2": 1.29, "r²SCAN+rVV10": 1.28, "optB88-vdW": 1.29, "RPBE": 1.86, "range": "0.58 eV, 41% of their mean size (0.01 eV without RPBE)", "signs": "agree"}, "entrance": "PET-MAD pressed the molecule through the layer onto the slab and lifted it off in several ways, and DFT relaxed only the highest point of the lowest one or two, with the height of its centre held and springs that keep its bonds from stretching far, which can raise it. A point whose layer then moved by over 0.8 Å is passed over, so the easiest way in may be lower. It lay 3.9 Å from the slab, and at -0.45 eV against the free molecule in rev-vdW-DF2. So no clear barrier over the gas was seen, but the potential may hide one further in.", "rates": {"about": "By transition-state theory, at kT/h over the highest in free energy of the top and the two sides, with no tunnelling, diffusion or count of equivalent paths. Where two fragments meet, a constant is per site, and is to be multiplied by both coverages. The adsorbate's atoms vibrate harmonically on a rigid slab, with imaginary modes and those under 50 cm⁻¹ raised to that, which understates the entropy of what is loosely bound. They leave out the layer's own vibrations and the entropy of its arrangements. The products apart have no energy here, so no rise to them is counted.", "°C": [200, 300, 400], "forward": {"rev-vdW-DF2_zero_point_change_to_the_top_eV": -0.24, "rev-vdW-DF2_prefactor_over_the_top_at_300_°C_per_s": "1.2e+12", "log10_rate_constant_per_s": {"rev-vdW-DF2": [-7.0, -3.6, -1.2], "r²SCAN+rVV10": [-5.3, -2.2, 0.0], "optB88-vdW": [-9.9, -6.0, -3.2], "RPBE": [-19.4, -13.8, -9.9], "range": [14.1, 11.6, 9.9], "range_without_RPBE": [4.6, 3.8, 3.2]}}, "from_the_gas": {"about": "Of an ideal gas that is trapped at every collision, and then either leaves or takes this step, on 15 sites a nm². It assumes a free way to where the path begins, which may be a ready hole in the layer, so the real chance may be orders of magnitude lower.", "collisions_per_site_and_s_at_10_Pa": [4200.0, 3800.0, 3500.0], "log10_chance_per_collision_if_the_way_in_is_free": {"rev-vdW-DF2": [0.0, 0.0, -0.2], "r²SCAN+rVV10": [0.0, 0.0, 0.0], "optB88-vdW": [0.0, -0.1, -0.6], "RPBE": [-34.0, -29.1, -25.7], "range": [34.0, 29.1, 25.7], "range_without_RPBE": [0.0, 0.1, 0.6]}}}, "in_rev-vdW-DF2": {"apart": {"Rh(hfac)(CO)2*": "Rh to 3 Rh; C to 1 Rh (×2)"}, "along_the_path": {"before": {"eV_against_the_top_on_the_structures_mesh": -1.49, "parting_C8–H9_Å": 1.09, "bonded": "Rh to 3 Rh; C to 1 Rh (×4)"}, "top": {"eV_against_the_top_on_the_structures_mesh": 0.0, "parting_C8–H9_Å": 1.61, "bonded": "Rh to 3 Rh; C to 1 Rh (×3); O to 1 Rh; C to 2 Rh; H to 1 Rh"}, "after": {"eV_against_the_top_on_the_structures_mesh": -0.5, "parting_C8–H9_Å": 2.7, "bonded": "Rh to 3 Rh; C to 1 Rh (×3); O to 1 Rh; C to 2 Rh; H to 3 Rh"}}, "at_the_top": {"bonds_to_the_slab_Å": {"Rh1–Rh(s)": [2.63, 2.66, 2.76], "C2–Rh(s)": [1.98], "C4–Rh(s)": [1.96], "O6–Rh(s)": [2.21], "C7–Rh(s)": [2.11], "C8–Rh(s)": [2.04, 2.27], "H9–Rh(s)": [1.64]}, "own_bonds_Å": {"Rh1–C2": 1.98, "C2–O3": 1.19, "Rh1–C4": 1.96, "C4–O5": 1.19, "Rh1–O6": 2.33, "O6–C7": 1.38, "C7–C8": 1.54, "C8–C10": 1.45, "Rh1–O11": 2.1, "C10–O11": 1.26, "C10–C12": 1.55, "C12–F13": 1.37, "C12–F14": 1.35, "C12–F15": 1.35, "C7–C16": 1.53, "C16–F17": 1.37, "C16–F18": 1.36, "C16–F19": 1.36}, "bader_charge_e": -1.25, "bader_charges_e": {"Rh1": 0.57, "C2": 0.82, "O3": -1.11, "C4": 0.81, "O5": -1.11, "O6": -0.98, "C7": 0.5, "C8": -0.21, "C10": 0.82, "O11": -1.05, "C12": 1.74, "F13": -0.63, "F14": -0.65, "F15": -0.61, "C16": 1.7, "F17": -0.62, "F18": -0.65, "F19": -0.64}, "work_function_eV": {"the_layer_alone": 3.68, "with_it": 4.64}, "wavenumbers_cm-1": "937i 39 49 57 64 72 75 76 94 98 110 132 147 153 192 207 220 229 239 249 259 297 330 363 397 399 428 434 443 460 473 483 490 503 519 538 566 568 602 662 681 733 767 835 930 1002 1032 1033 1070 1086 1122 1169 1224 1419 1744 1764 1773", "to_the_nearest_spectators_Å": ["F13–H(l) 2.44", "F18–H(l) 2.54", "F13–H(l) 2.60"], "structure_Å": "Rh1 0.00 0.00 2.08; C2 -1.90 0.54 1.97; O3 -2.73 0.69 2.81; C4 -0.35 -1.92 1.89; O5 -0.49 -2.71 2.76; O6 2.28 -0.49 2.00; C7 3.01 0.67 1.82; C8 2.16 1.92 1.55; H9 3.33 3.01 1.30; C10 1.35 2.42 2.65; O11 0.43 1.74 3.18; C12 1.62 3.73 3.43; F13 0.56 4.58 3.33; F14 2.72 4.41 3.03; F15 1.78 3.45 4.74; C16 3.99 0.77 2.99; F17 3.33 0.79 4.18; F18 4.76 1.90 2.97; F19 4.84 -0.29 3.05; Rh(s) -0.28 -1.60 -0.04; Rh(s) -1.68 0.74 0.02; Rh(s) 1.09 0.88 -0.15; Rh(s) 2.39 -1.51 0.05; Rh(s) 3.81 0.71 -0.13; Rh(s) 2.45 3.11 -0.08; H(l) -1.46 3.92 2.14; H(l) 6.33 3.71 2.13; H(l) 1.05 6.87 2.20"}}, "run_times": ["a search for a fragment's layers with the learned potential PET-MAD (162 atoms): 2,649 s on 16 vCPUs (AMD EPYC).", "anneals by molecular dynamics, and relaxations with a learned potential, and not DFT (118 atoms): 111 s on one shared H100.", "relaxations with a learned potential, and not DFT (118 atoms): 1 s on one shared H100.", "rev-vdW-DF2 relaxation of a slab in our DFT code, 4 runs (118 atoms): 83 to 121 s each on 16 vCPUs (AMD EPYC).", "rev-vdW-DF2 single point on a slab in our DFT code, with a search for lower electronic states, 4 runs (118 to 137 atoms): 56 to 1,457 s each on 16 vCPUs (AMD EPYC, Intel Xeon).", "a search for a fragment's poses with the learned potential PET-MAD (119 atoms): 3,265 s on 16 vCPUs (Intel Xeon).", "a search for a step's saddles with the learned potential PET-MAD, 2 runs (119 to 137 atoms): 797 to 2,893 s each on 16 vCPUs (AMD EPYC, Intel Xeon).", "a search for a fragment's poses among spectators with the learned potential PET-MAD (137 atoms): 2,695 s on 16 vCPUs (Intel Xeon).", "rev-vdW-DF2 search for a saddle and its ends in our DFT code, with the learned potential PET-MAD choosing the steps (137 atoms): 2,068 s on 16 vCPUs (AMD EPYC).", "r²SCAN+rVV10 single point on a slab in our DFT code, with a search for lower electronic states, 2 runs (118 to 137 atoms): 341 to 453 s each on 16 vCPUs (AMD EPYC).", "optB88-vdW single point on a slab in our DFT code, with a search for lower electronic states, 2 runs (118 to 137 atoms): 131 to 252 s each on 16 vCPUs (AMD EPYC, Intel Xeon).", "RPBE single point on a slab in our DFT code, with a search for lower electronic states, 2 runs (118 to 137 atoms): 106 to 143 s each on 16 vCPUs (AMD EPYC).", "rev-vdW-DF2 force constants of an adsorbate by finite differences in our DFT code, 4 runs (137 atoms): 1,124 to 3,177 s each on 16 vCPUs (AMD EPYC, Intel Xeon)."]}